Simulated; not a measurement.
{"formula": "CaCrRuP2", "space_group": "I-4m2", "property": "magnetic ground state among collinear orders", "method": {"name": "r²SCAN", "program": "dft", "known_error": "On metals of V to Ni other than oxides and halides in our tests, it told rightly whether a magnet has a net moment or is an antiferromagnet in 82 of 96, made strong magnets' net moments 14% too large on average, and gave moments to 13 of 22 that have no magnetic order. Its competing phases and elements may have used any of our builds. Put on one zero, their energies agreed within 0.13 meV per atom in nine of ten, but about one magnetic run in fifty ended in another state."}, "notes": ["The moments are spins alone, and a site's is that within a sphere whose radius is about 0.4 of its atom's shortest bond.", "The polarisation is averaged over about 0.1 eV.", "Moments that are too large can reverse the polarisation's sign, as they do in iron.", "r²SCAN puts the magnetic metals Cr, Fe and Co too low in energy beside many of their compounds, so one that has been made can seem unstable, most of all where that element is among its competing phases.", "In our tests r²SCAN made most magnetic metals' net moments too large, a few by over half. A weak moment can be several times too large, and even a large one may not be real."], "caution": "Some of these results are doubtful; see the notes after them.", "values": {"magnetic_order": "ferromagnetic", "kind_of_order_is_decided_in_this_method": true, "net_moment_μB_per_formula_unit": 2.64, "magnetisation_T": 0.39, "site_moments_μB": {"Cr": 2.48, "P": -0.07}, "spin_polarisation_at_fermi_level_percent": 21, "list_of_orders": [{"order": "parallel spins", "energy_meV_per_magnetic_atom": 0}, {"order": "spins opposed in none of the Cr–Cr pairs at 3.99 Å and half at 5.76 Å", "energy_meV_per_magnetic_atom": 17.9}, {"order": "spins opposed in none of the Cr–Cr pairs at 3.99 Å and all at 5.76 Å", "energy_meV_per_magnetic_atom": 36}, {"order": "spins opposed in half of the Cr–Cr pairs at 3.99 Å and half at 5.76 Å", "energy_meV_per_magnetic_atom": 186}, {"order": "spins opposed in all of the Cr–Cr pairs at 3.99 Å and half at 5.76 Å", "energy_meV_per_magnetic_atom": 277}]}, "structure": {"cell": {"a": 3.989, "c": 10.044}, "sites": [["Ca", "2a", 0, 0, 0], ["Cr", "2c", 0, 0.5, 0.25], ["Ru", "2d", 0, 0.5, 0.75], ["P", "4e", 0, 0, 0.3736]], "relaxed_in": "r²SCAN", "starting_structure": "a calculated one from the Alexandria database"}, "ground_state": {"method": "r²SCAN", "program": "dft", "energy_above_hull_meV_per_atom": 9}, "notes_on_the_results": {"notes": ["By their coarse meshes of k-points, the list's energies can be several meV off.", "This is the lowest state found from six collinear starts. The list's distances and energies, per Cr, are from rougher runs with fewer k-points, on the structure relaxed from parallel spins. With the two compared states relaxed and with the full k-points, the best other state of short period (spins opposed in none of the pairs at 3.99 Å and all at 5.76 Å) lies 29 meV per Cr higher. An order that turns over less often, as with two layers up and two down, or unevenly, as with one spin in four, lies closer to parallel spins, at +13.6 meV per Cr with the full k-points, but isn't counted as the best other state. The list leaves out the state without moments, which lies at +788."]}}